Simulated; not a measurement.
{"series": "Capture at the levels of Sb_Ga in crystalline InGaZnO₄, with Ga and Zn ordered in rows", "what_changes": "the charge", "about": "These values are gathered from the members' own records, and the series may have further members that aren't given here. A pair of members is compared in the methods that have both. The methods disagree on it if two put it in opposite orders, each by more than any stated margin, and it's otherwise too close to tell if one is within that margin. Signs are counted likewise. A percentage is null where the mean size is within the margin. Agreement between methods doesn't show that they're right.", "quantities": [{"quantity": "the level above the valence band, in eV", "methods_and_checks": ["DFT, in supercells of 120 to 224 sites, with the screened hybrid HSE06, r²SCAN with 1/ε∞ of exact exchange (DD-r²SCAN), the middle-range hybrid HISS and plain r²SCAN. Each has its own band edges and its own curves, along the line between the two charges' minima. A small v is a vacancy. HSE06's levels passed their lab check, missing 55 measured ones, mostly in Si, Ge and GaN, by 0.13 eV on average (10% of the gap), while HISS's and r²SCAN's failed it. HSE06's differences within a host missed by 0.14 eV, nearly their own mean size, its only three in oxides were about 0.4 eV too shallow, and no gate oxide or silicon nitride was checked."], "members": [{"member": "(+2/+1)", "note": "+1 is never the stable charge.", "HSE06": 2.71, "DD-r²SCAN": 3.33, "HISS": 3.45, "r²SCAN": 1.68}, {"member": "(+1/0)", "note": "+1 is never the stable charge.", "HSE06": 2.5, "DD-r²SCAN": 3.15, "r²SCAN": 1.57}], "agreement": {"margin": 0.03, "all methods": {"on_each_member's_sign": {"disagree": 0}, "on_each_pair's_order": {"disagree": 0}}, "DD-r²SCAN against HSE06": {"on_each_member's_sign": {"disagree": 0}, "on_each_pair's_order": {"disagree": 0}, "mean_difference": 0.635, "mean_absolute_difference_as_percent_of_the_mean_size": 24.4, "mean_absolute_difference_in_changes_between_members_as_percent_of_their_mean_size": 14.3}, "r²SCAN against HSE06": {"on_each_member's_sign": {"disagree": 0}, "on_each_pair's_order": {"disagree": 0}, "mean_difference": -0.98, "mean_absolute_difference_as_percent_of_the_mean_size": 37.6, "mean_absolute_difference_in_changes_between_members_as_percent_of_their_mean_size": 47.6}}}, {"quantity": "the mean of the two charges' relaxation energies, in eV", "methods_and_checks": ["DFT, in supercells of 120 to 224 sites, with the screened hybrid HSE06, r²SCAN with 1/ε∞ of exact exchange (DD-r²SCAN), the middle-range hybrid HISS and plain r²SCAN. Each has its own band edges and its own curves, along the line between the two charges' minima. A small v is a vacancy. These missed their lab check: 20 in HSE06, mostly in GaN, were too large by 0.17 eV on average (53% of their mean), as an offset and not a factor, though changes within a host were good to 28%."], "members": [{"member": "(+2/+1)", "note": "+1 is never the stable charge. HSE06's, DD-r²SCAN's, HISS's and r²SCAN's rest on an extended curve.", "HSE06": 1.11, "DD-r²SCAN": 1.33, "HISS": 1.43}, {"member": "(+1/0)", "note": "+1 is never the stable charge. r²SCAN's rests on an extended curve.", "HSE06": 1.01, "DD-r²SCAN": 1.11, "r²SCAN": 0.88}]}, {"quantity": "the classical barrier to capturing an electron, in eV, where the level is in the gap and the curves give one under 2.5", "methods_and_checks": ["DFT, in supercells of 120 to 224 sites, with the screened hybrid HSE06, r²SCAN with 1/ε∞ of exact exchange (DD-r²SCAN), the middle-range hybrid HISS and plain r²SCAN. Each has its own band edges and its own curves, along the line between the two charges' minima. A small v is a vacancy. These missed their lab check: half of 16 in HSE06 were 0.12 to 2.3 eV where the measured activation energy is under 0.09, so a high one doesn't show that the real capture is slow."], "members": [{"member": "(+2/+1)", "note": "+1 is never the stable charge. HSE06's, DD-r²SCAN's, HISS's and r²SCAN's rest on an extended curve.", "DD-r²SCAN": 0.04}, {"member": "(+1/0)", "note": "+1 is never the stable charge.", "HSE06": 0.06, "DD-r²SCAN": 0.0}]}, {"quantity": "the classical barrier to capturing a hole, in eV, where the level is in the gap and the curves give one under 2.5", "methods_and_checks": ["DFT, in supercells of 120 to 224 sites, with the screened hybrid HSE06, r²SCAN with 1/ε∞ of exact exchange (DD-r²SCAN), the middle-range hybrid HISS and plain r²SCAN. Each has its own band edges and its own curves, along the line between the two charges' minima. A small v is a vacancy. These missed their lab check: half of 16 in HSE06 were 0.12 to 2.3 eV where the measured activation energy is under 0.09, so a high one doesn't show that the real capture is slow."], "members": [{"member": "(+2/+1)", "note": "+1 is never the stable charge. r²SCAN's rests on an extended curve.", "r²SCAN": 0.05}, {"member": "(+1/0)", "note": "+1 is never the stable charge. DD-r²SCAN's rests on an extended curve.", "r²SCAN": 0.09}]}]}